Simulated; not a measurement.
{"formula": "BaCoN", "space_group": "Pnma", "property": "effective masses", "method": {"name": "r²SCAN without spin–orbit coupling or phonons, as the bare bands' conductivity masses, averaged over each edge's carriers at 300 K", "program": "The DFT code and BoltzTraP2 26.3.1", "known_error": "We have no test on magnets or on bands as narrow as its holes', whose masses depend strongly on the functional, and whose real carriers often hop as small polarons."}, "notes": ["A carrier's mass is the harmonic mean over directions.", "The distance to the next band is the least at one k-point, among the states within 0.1 eV of the edge.", "The moments are held in their order, which a real crystal may have lost at 300 K. Another order, even of nearly the same energy, can halve or double a heavy mass.", "Coordinates of k are in the reciprocal axes of the conventional cell.", "The remaining notes are on the crystal's structure and ground state.", "r²SCAN can choose the wrong magnetic order, or give one to a crystal that really has none."], "caution": "Some of these results are doubtful; see the notes after them.", "structure": {"cell": {"a": 9.59, "b": 23.654, "c": 5.475}, "sites": [["Ba", "4c", -0.0021, 0.25, 0.0018], ["Ba", "8d", 0.1594, 0.5492, 0.4946], ["Ba", "8d", 0.169, 0.1515, 0.4595], ["Co", "4a", 0, 0, 0], ["Co", "8d", 0.0079, 0.6033, 0.0395], ["Co", "8d", 0.1557, 0.6984, 0.4626], ["N", "4c", 0.2717, 0.25, 0.1694], ["N", "8d", 0.0693, 0.0576, 0.1834], ["N", "8d", 0.0834, 0.6493, 0.2559]], "relaxed_in": "r²SCAN", "starting_structure": "a calculated one from the Materials Project"}, "values": {"electron_mass_mₑ": 0.37, "electron_masses_by_direction_mₑ": {"along b": 0.22, "along a": 0.53, "along c": 0.57}, "electron_density_of_states_mass_mₑ": 0.39, "effective_density_of_conduction_states_at_300_K_per_cm3": 6e+18, "conduction_bottom_at": "Γ", "distance_to_the_next_conduction_band_of_its_spin_eV": 0.29, "hole_mass_mₑ": 11, "hole_masses_by_direction_mₑ": {"along b": 7.3, "along c": 11, "along a": 25}, "hole_density_of_states_mass_mₑ": 9.8, "effective_density_of_valence_states_at_300_K_per_cm3": 7.7e+20, "valence_top_at": "zone-boundary point k = (0.5, 0, 0.5)", "distance_to_the_next_valence_band_of_its_spin_eV": 0.0}, "ground_state": {"method": "r²SCAN", "program": "dft", "energy_above_hull_meV_per_atom": 0, "magnetic_order": "antiferromagnetic"}, "notes_on_the_results": {"notes": ["Two bands of one spin meet at the valence top, to within 5 meV.", "HSE06 puts the valence top at Γ, so the holes' masses may differ from these.", "The gap of these bands, 0.20 eV, is well under HSE06's, 0.90, but HSE06 can overstate the gaps of such compounds, so either may be the nearer.", "The real crystal may be a metal, without these band edges.", "The remaining notes are on the crystal's structure and ground state.", "Calculated moments can open a gap as narrow as this crystal's in one that is really a metal, as r²SCAN's do in TaSe₂, though a real gap may also be wider."]}, "run_times": {"this_property": ["r²SCAN single point with band energies, 9 runs (60 atoms, 30 k-points, spin-polarised): from 79 s (bands at 18 k-points) to 9.0 min (bands at 160 k-points) on 16 vCPUs (AMD EPYC), summing to 54 min.", "BoltzTraP2, band interpolation and Boltzmann transport (60 atoms, 44 bands, 498 irreducible k-points): 16 s on 4 vCPUs (AMD EPYC).", "Together these used 14 vCPU-hours."]}}